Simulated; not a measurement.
{"subject": "Segregation of As in place of Si to the coincidence interface of Si-terminated NiSi2(111) with O-terminated α-quartz SiO2(0001)", "series": ["Guests in place of Si at the coincidence interface of Si-terminated NiSi2(111) with O-terminated α-quartz SiO2(0001), in which the guest changes", "As in place of Si at the interfaces of NiSi2 (fluorite), in which the other material or the faces that meet changes"], "method": "Plane-wave PAW r²SCAN, at a cutoff of 540 eV, with no spin–orbit coupling, zero-point energy or entropy. The periodic cell has 179 sites and one guest for every 0.88 nm² of the interface, 10.1 Å from its images. Its size is fixed, and its second interface, whose atoms are held, is 16.6 Å away across the NiSi2. The learned potential PET-MAD proposed forms at the interface from 77 starts. r²SCAN relaxed 7 of those forms, mostly the likeliest to be lowest. The perfect crystal, in a cell of 96 sites, was searched likewise. Throughout, the perfect crystal included, the guest replaces one Si atom. It may prefer another sort of site, which isn't compared here. A guest beside a vacancy wasn't tried, and a large one may lie lower there. Nor was it tried on the sites of the SiO2 or inside that, where it may lie lower. Relaxations ran to 0.015 eV/Å, looser than the program's default, on 4 k-points with a Gaussian smearing of 0.25 eV. Each energy is a single point on 24 k-points, at a smearing of 0.15 eV, with a search for lower electronic states, extrapolated to no smearing. In those the program solves a few k-points and interpolates to the rest, which isn't its default, and the search's trials take a coarser mesh. The other cells' meshes are about as dense. The other methods are such single points on r²SCAN's lowest structures, scaled to their own volume of NiSi2: PBEsol (510 eV, lengths × 1.0007) and RPBE (510 eV, lengths × 1.0174). Neighbours are an element's atoms up to 1.25 times as far as its nearest. A segregation energy is a form's energy less that of the guest's lowest form in the perfect crystal, so a negative one means that the interface binds it. Whether the guest would dissolve or precipitate isn't tested.", "known_errors": "In our tests on 6 cases at interfaces, twice the area moved the lowest segregation energy by 0.04 eV on average (8% of the mean size, and at most 0.11 eV), and the change in the work of separation by 0.07 eV on average (8% of the mean size, and at most 0.18 eV). Harder searches on other potentials found a form over 0.05 eV lower, in the bulk or at the interface, in none of 20 random cases, and on the faces in 4 of 20. None of those tests had a compound wire or SiO2. ", "lab_check": "Too few measurements could be compared to pass or fail our segregation energies at interfaces. Against the only one, a loosely measured enthalpy at Al's interface with Al₂O₃, r²SCAN bound the guest too weakly, by 57% of the measured size.", "clean_interface": {"method": "r²SCAN", "surface_cells_of_wire_and_partner": [7, 4], "angle_between_their_shortest_lattice_vectors_deg": 19.1, "wire_strain_percent": 0, "partner_principal_strains_percent": [2.4, 2.4], "wire_thickness_A": 16.6, "partner_thickness_A": 10.9, "wire_atoms_in_a_full_layer": 21, "wire_atoms_added_at_the_interface": 6, "wires_outer_layers": [{"atoms": 27, "spacing_from_the_partners_first_layer_A": 3.17}], "pairs_across_the_interface": {"Ni-O": {"shortest_A": 3.16}, "Ni-Si": {"shortest_A": 3.82}, "Si-O": {"shortest_A": 1.61, "within_2.12_A": {"pairs_per_nm2": 9.1, "mean_A": 1.64}}, "Si-Si": {"shortest_A": 3.04}}, "a_layer_of_the_wire": "It has 3 planes, over which its values are means. The outermost plane is 1.77 Å from the partner's first layer.", "work_of_separation_J_m2": 5.64, "parted_face": "The faces keep the interface's own arrangement or number of atoms, so they aren't both perfect.", "work_of_adhesion_against_a_perfect_face_J_m2": 4.92, "work_of_parting_one_layer_within_the_wire_J_m2": 2.64, "bonds_that_the_partners_bare_face_formed_A": {"O-O": [1.61, 1.61, 1.61, 1.62]}, "partner": "Every layer of it has distorted, by 0.22 to 0.83 Å.", "found_by": "learned potentials' searches over translations and the number of the wire's formula units, with the lowest forms relaxed in r²SCAN. The orientation and termination were chosen, and the interface was kept sharp.", "antisites": "The clean interface already has Ni on a site of the crystal's Si (4.9 Å from the plane). Sites here are named by their atoms in the clean cell. So a guest or vacancy in such an atom's place is really on the other sublattice, and its binding includes that antisite's removal, while the other element in its place restores the crystal's order."}, "in_the_perfect_crystal": [{"form": "in place of Si", "r²SCAN": {"site_without_the_guest": {"neighbours": "4 Ni at a mean 2.33 Å and 6 Si at a mean 2.69 Å", "Voronoi_volume_A3": 14.0}, "guest_to_neighbours_A": {"Ni": [2.41, 2.41, 2.41, 2.41], "Si": [2.75, 2.75, 2.75, 2.75, 2.75, 2.75]}, "guest_Voronoi_volume_A3": 15.2, "largest_move_of_the_host_A": 0.08, "guest_Bader_charge_e": -0.15}}], "at_the_interface": [{"form": "in place of Si, 2.1 Å from the plane (the roomiest site)", "such_places_per_nm2": 1.14, "r²SCAN": {"site_without_the_guest": {"neighbours": "3 Ni at a mean 2.28 Å and 3 Si at a mean 2.64 Å", "Voronoi_volume_A3": 21.5}, "guest_off_that_site_A": 0.36, "guest_to_neighbours_A": {"Ni": [2.36, 2.42, 2.42], "Si": [2.79, 2.83, 2.89, 3.21]}, "guest_Voronoi_volume_A3": 23.1, "largest_move_of_the_host_A": 0.04, "guest_Bader_charge_e": -0.1, "segregation_energy_eV": -1.2}}, {"form": "in place of Si, 0.7 Å from the plane", "such_places_per_nm2": 1.14, "r²SCAN": {"site_without_the_guest": {"neighbours": "4 Si at a mean 2.39 Å, 1 Ni at a mean 2.41 Å and 7 O at a mean 3.40 Å", "Voronoi_volume_A3": 16.7}, "guest_to_neighbours_A": {"Si": [2.45, 2.46, 2.48, 2.51], "Ni": [2.46], "O": [3.02, 3.12, 3.33, 3.46, 3.46, 3.55, 3.66]}, "guest_Voronoi_volume_A3": 17.7, "largest_move_of_the_host_A": 0.15, "guest_Bader_charge_e": -0.85, "segregation_energy_eV": -1.07}}, {"form": "in place of Si, 2.0 Å from the plane", "such_places_per_nm2": 1.14, "r²SCAN": {"site_without_the_guest": {"neighbours": "3 Ni at a mean 2.39 Å, 4 Si at a mean 2.63 Å and 2 O at a mean 3.44 Å", "Voronoi_volume_A3": 18.8}, "guest_to_neighbours_A": {"Si": [2.42, 2.69, 2.82], "Ni": [2.42, 2.43, 2.48], "O": [3.14, 3.57]}, "guest_Voronoi_volume_A3": 20.3, "largest_move_of_the_host_A": 0.16, "guest_Bader_charge_e": -0.45, "segregation_energy_eV": -0.96}}, {"form": "in place of Si, 2.1 Å from the plane", "such_places_per_nm2": 1.14, "r²SCAN": {"site_without_the_guest": {"neighbours": "3 Ni at a mean 2.36 Å and 4 Si at a mean 2.59 Å", "Voronoi_volume_A3": 17.3}, "guest_to_neighbours_A": {"Ni": [2.37, 2.4, 2.42], "Si": [2.4, 2.67, 2.78], "O": [3.13, 3.59]}, "guest_Voronoi_volume_A3": 18.7, "largest_move_of_the_host_A": 0.15, "guest_Bader_charge_e": -0.47, "segregation_energy_eV": -0.79}}, {"form": "in place of Si, 2.2 Å from the plane", "such_places_per_nm2": 1.14, "r²SCAN": {"site_without_the_guest": {"neighbours": "3 Ni at a mean 2.33 Å and 4 Si at a mean 2.58 Å", "Voronoi_volume_A3": 17.2}, "guest_to_neighbours_A": {"Ni": [2.38, 2.4, 2.44], "Si": [2.43, 2.77, 2.83, 2.87]}, "guest_Voronoi_volume_A3": 18.3, "largest_move_of_the_host_A": 0.14, "guest_Bader_charge_e": -0.28, "segregation_energy_eV": -0.78}}, {"form": "in place of Si, 2.1 Å from the plane", "such_places_per_nm2": 1.14, "r²SCAN": {"site_without_the_guest": {"neighbours": "4 Ni at a mean 2.31 Å and 4 Si at a mean 2.69 Å", "Voronoi_volume_A3": 15.9}, "guest_off_that_site_A": 0.39, "guest_to_neighbours_A": {"Ni": [2.39, 2.39, 2.4, 2.54], "Si": [2.7, 2.79, 2.94, 2.99], "O": [3.13, 3.17, 3.82]}, "guest_Voronoi_volume_A3": 17.7, "largest_move_of_the_host_A": 0.13, "guest_Bader_charge_e": -0.11, "segregation_energy_eV": -0.64}}, {"form": "in place of Si, on the plane (the tightest site)", "such_places_per_nm2": 1.14, "r²SCAN": {"site_without_the_guest": {"neighbours": "2 O at a mean 1.65 Å and 2 Ni at a mean 2.27 Å", "Voronoi_volume_A3": 12.2}, "guest_to_neighbours_A": {"O": [1.78, 1.78], "Ni": [2.24, 2.29]}, "guest_Voronoi_volume_A3": 13.3, "largest_move_of_the_host_A": 0.17, "guest_Bader_charge_e": 1.17, "segregation_energy_eV": 2.17}}], "lowest_form": {"segregation_energy_eV": {"r²SCAN": -1.2, "PBEsol": -1.0, "RPBE": -0.93}, "agreement": "The methods agree on the sign. In r²SCAN, PBEsol and RPBE the interface binds the guest. They span 0.27 eV, or 22% of the largest."}, "cohesion": {"method": "The cell is parted between its two materials by 13 Å of vacuum, with a dipole correction, and relaxed. The change in the work of separation is the guest's energy on the faces less that in its lowest form at the interface (Rice and Wang's measure), so a positive one strengthens it and a negative one embrittles it. This is ideal brittle parting, with no plasticity, and it matters only as far as the guest gathers there. r²SCAN relaxed 7 of the potential's forms on the faces. The two materials stay joined at the cell's second interface.", "lab_check": "This sort missed its lab check, of the sign of a guest's effect on adhesion. With the guest in the lowest form that counted on either face, r²SCAN (in some cases r²SCAN+rVV10) had the right sign in 12 of 13 cases where it lowers a measured adhesion, and in 6 of 11 where it raises one (3 of 11 before we found values on oxides' faces unsound, and stopped counting them). With the guest kept on the wire's face those were 9 of 13 and 9 of 11. Most of the measurements are loose, and a bare face can be far more reactive than a real one.", "doubts": ["The bare oxygen-rich face is far more reactive than a real one, and the lowest way of pairing its oxygens wasn't searched for."], "with_the_guest_on_the_face_of_the_wire": {"form": "0.6 Å beyond the outermost plane of the face of NiSi2, with one Si site left empty 2.6 Å away", "r²SCAN": {"site_without_the_guest": {"neighbours": "2 Ni at a mean 2.44 Å and 3 Si at a mean 2.58 Å"}, "guest_off_that_site_A": 2.63, "guest_to_neighbours_A": {"Si": [2.36, 2.41], "Ni": [2.43]}, "largest_move_of_the_host_A": 0.31, "guest_Bader_charge_e": -0.46, "change_in_work_function_eV": -0.28, "segregation_energy_eV": -2.23}, "change_in_work_of_separation_eV_per_guest": {"r²SCAN": -1.03, "PBEsol": -0.85, "RPBE": -0.94}, "at_this_coverage": {"r²SCAN": {"J_m2": -0.19, "percent_of_the_clean_work": -3.3}}, "agreement": "The methods agree on the sign. In r²SCAN, PBEsol and RPBE it lowers the work of this parting, which may not be the easiest. They span 0.18 eV, or 17% of the largest."}, "with_the_guest_on_the_face_of_the_other_material": "No value is given. That parting may be the easier one.", "notes_on_the_results": {"doubts": ["The clean NiSi2 parts more easily within itself, so this isn't where the joint would break, and its own atoms may also gain by staying on the other face."]}}, "structure": {"about": "The lowest form at the interface, relaxed in r²SCAN, in Å, from the guest outwards. The interface is normal to z.", "cell": [[9.52, 3.298, 0.0], [-7.616, 6.596, 0.0], [-0.195, -0.336, 27.53]], "atoms": "As 0.00 0.00 0.00; Ni 0.03 -2.29 -0.60; Ni 1.93 0.89 -1.15; Ni -1.86 0.95 -1.21; Si 0.04 2.05 -1.89; Si -1.71 -1.28 -1.86; Si 1.76 -1.34 -1.86; Si -0.17 -2.75 1.66; O -1.33 -1.87 2.42; O -2.48 0.59 2.53; Si 1.83 3.09 -0.46; Si -1.88 3.16 -0.48; Si -3.84 -0.01 -0.32; Si 3.89 -0.14 -0.40; Ni -0.01 -2.33 -3.21; Si 1.98 -3.45 -0.29; Si -2.05 -0.74 3.36; Si -2.01 -3.46 -0.35; Si 1.90 0.95 -3.41; Si -1.93 0.95 -3.46; O 1.07 -2.83 2.75; Si 1.42 3.56 1.82; O -0.06 3.50 2.53; Si -3.77 1.23 1.75; O 2.34 2.51 2.67; O 1.37 0.51 4.15; O 3.48 0.07 2.79; Ni -0.02 4.31 -1.25; Ni -3.74 -2.25 -1.12; Ni -0.16 -4.59 0.42; Ni 3.80 -2.37 -1.26; Si 2.70 1.23 3.60; Ni -0.01 2.00 -4.23; O -1.08 -0.30 4.56; Si 3.82 2.10 -1.75; Si -3.81 2.00 -1.89; Si -0.04 -4.32 -1.98; Si 4.35 -0.87 1.82; Ni 1.99 -1.18 -4.24; Ni -2.00 -1.19 -4.25; Si -0.01 -0.26 -4.88; Si 3.95 -3.07 1.05; Si 0.32 0.04 5.27; O -3.42 -1.33 3.99; Si 0.01 4.23 -3.49; Si -3.79 -2.32 -3.39; Si 3.81 -2.32 -3.49; Si 1.85 -3.96 3.62; O -2.03 3.54 4.26; O -5.01 1.43 2.82; Ni 3.81 2.06 -4.15; Ni -5.82 1.04 -1.19; Ni -3.84 2.08 -4.22; Si 5.69 -1.19 -1.87; Si 1.90 3.10 -4.94; Si -1.91 3.15 -4.93; O 2.94 -3.10 4.44; Si -1.82 -3.37 -4.88; Si 1.80 -3.38 -4.89; O 0.81 -1.29 6.05; Si 3.84 -0.11 -4.94; O 3.61 1.76 4.82; Si -3.85 -0.12 -4.95; O 0.11 1.25 6.31; O 5.83 -1.03 2.53; Si -5.74 0.97 -3.44; Si 0.00 2.02 -6.51; Si 1.90 -1.23 -6.51; Si -1.92 -1.23 -6.52; Si -4.39 -1.23 5.28; Ni 5.75 -1.22 -4.21; Si -0.61 -4.77 5.41; O 1.21 3.68 6.12; Ni -0.01 -0.16 -7.30; O -4.35 0.23 5.97; O -0.56 -3.56 6.46; Si 4.31 -2.90 5.27; Si 0.08 -2.25 7.15; O 4.43 -1.42 5.89; Si 0.68 2.52 7.12; O -3.31 2.60 6.44; Si 6.64 -2.11 3.44; Si 3.81 2.06 -6.48; O -3.93 -2.36 6.33; Si -3.84 2.08 -6.51; Si -0.01 -4.52 -6.55; O -1.12 -1.41 7.80; Ni -1.91 3.16 -7.25; Ni 1.91 3.16 -7.26; Ni 3.81 -0.12 -7.27; Ni -3.83 -0.12 -7.29; Si -3.93 1.27 7.14; Ni -1.92 -3.42 -7.29; Ni 1.89 -3.43 -7.30; Si -1.92 0.97 -8.03; Si 1.90 0.97 -8.04; Si -0.01 -2.34 -8.08; O -6.86 1.87 4.54; O 1.94 2.06 8.02; O -2.76 0.66 8.04; O -0.57 3.07 7.97; Si 4.99 -0.39 7.01; O 3.70 0.01 7.89; Si 5.73 -1.21 -6.50; O 1.15 -2.71 8.27; O 7.62 -1.29 4.44; Ni -7.63 1.96 -4.29; Si -1.90 -0.44 8.82; Si 0.00 4.26 -8.02; Si 3.81 -2.32 -8.02; Si 2.84 0.99 8.84; Si -0.02 -0.14 -9.64; O -5.22 1.60 8.07; O -0.81 0.37 9.71; O 1.83 -0.02 9.64; Si 5.70 0.98 -8.06; Si -5.73 0.96 -8.08; O 6.20 -1.03 7.87; Si 1.67 -3.98 9.12; O -2.93 -1.38 9.64; Si -1.90 3.16 -9.59; Si 1.90 3.16 -9.60; Si 3.80 -0.11 -9.61; Si -3.82 -0.13 -9.63; Si -1.93 -3.42 -9.64; Si 1.91 -3.45 -9.64; Ni 1.89 0.99 -10.33; Ni -1.91 0.98 -10.34; Si 0.55 0.34 10.57; O 3.88 1.85 9.74; Ni 0.00 -2.37 -10.41; O 4.94 -2.62 9.40; Ni 0.00 4.27 -10.31; Si 6.42 -2.32 8.84; O 2.70 -3.54 10.28; Ni 3.84 -2.33 -10.32; Si 1.94 -1.20 -11.08; O 0.96 1.78 11.17; Si -0.01 2.08 -11.18; Si -1.92 -1.22 -11.15; Si -4.24 -1.50 10.56; O 0.27 -0.70 11.78; Si 4.06 -2.82 10.75; Ni 5.68 0.98 -10.36; Ni -5.72 0.92 -10.40; Si -3.82 2.07 -11.11; Si -0.82 -4.89 10.91; Si 3.76 2.03 -11.32; O 3.63 -1.47 11.54; O -2.62 2.84 11.70; O -1.37 -3.60 11.73; O -4.19 -0.28 11.64; O -7.21 1.95 9.89; O 5.34 0.38 11.34; Si 5.73 -1.22 -11.19; O 7.44 -2.10 10.06; O 1.56 3.99 12.13; Si 1.84 0.94 -12.75; Si 1.47 2.37 12.63; Si -1.93 1.01 -12.81; Si -0.06 -2.34 -12.80; Si 4.37 -0.33 12.49; Si -0.21 -0.49 13.36; Si 0.00 4.27 -12.73; Ni 1.85 -1.27 -13.26; Si 3.85 -2.29 -12.75; Ni -1.96 -1.17 -13.37; Ni -0.04 2.12 -13.43; Si -7.63 2.01 -11.20; Si -2.16 2.87 13.28; Si -2.06 -3.61 13.25; Si -4.06 -0.44 13.28; Si 5.66 1.02 -12.77; Ni -3.85 2.04 -13.32; Si -5.76 0.84 -12.83; Si 1.74 -3.73 13.49; Ni 3.69 1.92 -13.66; Ni 5.78 -1.16 -13.45; Ni -7.62 2.05 -13.42"}, "run_times": ["relaxations with the learned potential PET-MAD, which propose the guest's sites, 3 runs (96 to 179 atoms): 118 to 686 s each on 16 vCPUs (AMD EPYC, Intel Xeon).", "r²SCAN relaxation, 11 runs (96 to 179 atoms): 122 to 997 s each on 8 vCPUs (AMD EPYC, AMD EPYC 9755, Intel Xeon).", "r²SCAN single point, with a search for lower electronic states, in the DFT code, 2 runs (96 atoms): 524 to 586 s each on 8 vCPUs (AMD EPYC, Intel Xeon).", "PBEsol stresses of the perfect crystal, for its lattice, in the DFT code (3 atoms): 6 s on 16 vCPUs (AMD EPYC).", "PBEsol single point, with a search for lower electronic states, in the DFT code, 2 runs (96 atoms): 288 to 294 s each on 8 vCPUs (Intel Xeon).", "RPBE stresses of the perfect crystal, for its lattice, in the DFT code (3 atoms): 6 s on 16 vCPUs (AMD EPYC).", "RPBE single point, with a search for lower electronic states, in the DFT code, 2 runs (96 atoms): 323 to 368 s each on 8 vCPUs (Intel Xeon).", "r²SCAN single point, with a search for lower electronic states, in the DFT code, 10 runs (179 atoms): 696 to 3,480 s each on 16 vCPUs (AMD EPYC, Intel Xeon).", "PBEsol single point, with a search for lower electronic states, in the DFT code, 3 runs (179 atoms): 382 to 404 s each on 16 vCPUs (AMD EPYC, Intel Xeon).", "RPBE single point, with a search for lower electronic states, in the DFT code, 3 runs (179 atoms): 394 to 611 s each on 16 vCPUs (Intel Xeon).", "r²SCAN relaxation, 9 runs (179 atoms): 216 to 711 s each on 16 vCPUs (AMD EPYC, AMD EPYC 9755, Intel Xeon, Intel Xeon 6975P-C).", "r²SCAN relaxation, 2 runs (179 atoms): 17 s each on one H100.", "r²SCAN single point, with a search for lower electronic states, in the DFT code (179 atoms): 66 s on one H100.", "PBEsol single point, with a search for lower electronic states, in the DFT code, 2 runs (179 atoms): 31 to 33 s each on one H100.", "RPBE single point, with a search for lower electronic states, in the DFT code, 2 runs (179 atoms): 33 to 51 s each on one H100."]}